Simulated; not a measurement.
{"fragment": "CH2CCCHCHC", "formula": "C6H4", "face": "Ir(211)", "about": "Part of a network of reactions for the thermal atomic layer deposition of Ir on itself. The slab was cut from the crystal at rev-vdW-DF2's lattice (a = 3.859 Å), and is 8.5 Å thick, with its lowest 50% of atoms held. It has (111) terraces three atoms wide, between (100) steps. In rev-vdW-DF2's tests of this slab with Cl, CO and an adatom, a finer k-mesh than the energies' moved an energy of adsorption by up to 0.008 eV (0.4%), a wider cell (where the site was the same) by 0.009 eV (0.5%), and more held layers by 0.02 eV (1.2%), where the percentages are of those energies' mean size.", "method": "Plane-wave PAW DFT. rev-vdW-DF2 made the structures and vibrations, from starts that learned potentials proposed, and r²SCAN+rVV10, optB88-vdW and RPBE are single points on those structures. optB88-vdW is close kin to rev-vdW-DF2, so their agreement shows little, and RPBE has no dispersion, so it binds large fragments too weakly. A star marks what is adsorbed. Each fragment is alone in its cell on a clean face, where a film that grows is crowded and rough. Energies are electronic, with no zero-point energy unless they say so. The slab is Ir72, with its lowest 36 atoms held, in a cell of 1.09 nm² by 25 Å, with a dipole correction. Its k-mesh is 2×2 shifted for structures and 3×3 shifted for energies, which are extrapolated from a Gaussian smearing of 0.2 eV. Each energy had a search for lower electronic states. rev-vdW-DF2's also tested for a magnet, and the other methods have spin only where it found one. Free molecules and solids were relaxed in rev-vdW-DF2 too, in cells and meshes of their own, and each method has one cutoff for them and the slab. Atoms count as bonded within 1.22 times the sum of their covalent radii plus 0.1 Å, and hollows of different stacking aren't told apart. Wavenumbers are with the slab held still, so by the reduced mass the stretch of a bond to one of its atoms is too low, by up to about half where that atom is much the lighter.", "search": "The learned potential PET-MAD relaxed 112 starts, which were made by docking it at random sites. It then tried 96 changes to the lowest. Another learned potential relaxed 144 more starts. DFT relaxed 5 of the proposed structures.", "known_errors": ["Against 9 binding energies of H, O and small molecules on Ru, Rh and Ir, derived from measurements, the mean absolute error was 0.33 eV (29% of the mean size) in rev-vdW-DF2, 0.49 (43%) in r²SCAN+rVV10, 0.33 (29%) in optB88-vdW and 0.29 (25%) in RPBE. In rev-vdW-DF2, all of them were too strong. RPBE's error is mostly that of NH₃ and two alkanes, which it binds too weakly or not at all. In rev-vdW-DF2, 7 differences between them of over 0.2 eV (0.61 on average) were 25% off, and 100% had the right sign. So rev-vdW-DF2 missed our pass mark (0.2 eV and 25%, with differences under 50% off and 85% right in sign). Trends between faces are barely tested. No measured case had a halogen, a precursor or a large ligand, or was on Mo or a compound.", "A random 75 early fragments were searched again, about three times as hard and from another seed. In rev-vdW-DF2 that found a state over 0.1 eV lower (3% of a mean formation energy) in 6 of them, by at most 0.8 eV. The larger ones among them had had about 50 to 65 starts on PET-MAD, where later ones have 112."], "first_starts_that_became_something_else_on_PET-MAD": {"cyclo[CCH(CCCH2)CH]*": 2, "CH2CCCHCC* + H*": 2, "CH2CCCCHC* + H*": 1, "cyclo[C(CHCHC)CCH2]*": 1, "others": 2}, "formation_energy_eV": {"reaction": "6 CH4(g) → CH2CCCHCHC* + 10 H2(g)", "rev-vdW-DF2": 5.24, "r²SCAN+rVV10": 5.74, "optB88-vdW": 5.5, "RPBE": 7.42, "range": "2.18 eV, 36% of their mean size (0.50 eV without RPBE)", "signs": "agree"}, "in_rev-vdW-DF2": {"bonded": "C to 3 Ir; C to 1 Ir (×3); C to 2 Ir (×2)", "bonds_to_the_slab_Å": {"C1–Ir(s)": [1.97, 2.05, 2.14], "C2–Ir(s)": [2.15], "C4–Ir(s)": [2.19], "C6–Ir(s)": [2.03, 2.4], "C7–Ir(s)": [2.07, 2.17], "C8–Ir(s)": [2.16]}, "own_bonds_Å": {"C1–C2": 1.45, "C2–C4": 1.52, "C4–C6": 1.46, "C6–C7": 1.44, "C7–C8": 1.43}, "bader_charge_e": -0.78, "bader_charges_e": {"C1": -0.4, "C2": -0.06, "C4": -0.06, "C6": -0.16, "C7": -0.24, "C8": -0.09}, "work_function_eV": {"clean": 5.53, "with_it": 4.96}, "d_band_centre_of_the_bonded_atoms_when_clean_eV": -2.05, "largest_move_of_a_slab_atom_Å": 0.22, "wavenumbers_cm-1": "166 235 243 321 344 406 421 437 473 529 551 589 650 701 816 867 908 934 941 1021 1118 1134 1238 1252 1348 1415 2973 2997 2999 3082", "poses_and_their_eV_above_it_on_the_structures_mesh": [["C to 3 Ir; C to 1 Ir (×3); C to 2 Ir (×2)", 0.0], ["C to 4 Ir; C to 1 Ir (×2); C to 2 Ir", 0.09], ["C to 3 Ir; C to 1 Ir (×3); C to 2 Ir (×2)", 0.13], ["C to 3 Ir; C to 1 Ir (×3); C to 2 Ir (×2)", 0.29], ["C to 3 Ir; C to 1 Ir (×2); C to 2 Ir", 0.41]], "structure_Å": "C1 0.00 0.00 1.02; C2 -1.08 -0.91 1.34; H3 -0.87 -1.83 1.91; C4 -2.52 -0.43 1.30; H5 -2.89 0.08 2.20; C6 -3.48 -1.26 0.58; C7 -4.69 -1.87 1.07; C8 -5.70 -1.47 2.01; H9 -5.71 -0.43 2.35; H10 -6.09 -2.20 2.72; Ir(s) -0.58 -1.06 -0.75; Ir(s) -0.29 1.70 0.07; Ir(s) 1.82 -0.22 0.11; Ir(s) -2.73 0.71 -0.57; Ir(s) -3.04 -1.89 -1.30; Ir(s) -4.50 -3.67 0.07; Ir(s) -6.62 -1.84 0.10"}, "run_times": ["a search for a fragment's poses with the learned potential PET-MAD (82 atoms): 542 s on 16 vCPUs (AMD EPYC).", "relaxations with a learned potential, and not DFT (82 atoms): 25 s on one shared H100.", "rev-vdW-DF2 relaxation of a slab, 6 runs (72 to 82 atoms): 37 to 424 s each on 16 vCPUs (AMD EPYC, Intel Xeon).", "rev-vdW-DF2 single point on a slab, with a search for lower electronic states, 4 runs (72 to 82 atoms): 23 to 648 s each on 16 vCPUs (AMD EPYC, Intel Xeon).", "r²SCAN+rVV10 single point on a slab, with a search for lower electronic states, 2 runs (72 to 82 atoms): 120 to 198 s each on 16 vCPUs (AMD EPYC).", "optB88-vdW single point on a slab, with a search for lower electronic states, 2 runs (72 to 82 atoms): 48 to 49 s each on 16 vCPUs (AMD EPYC).", "RPBE single point on a slab, with a search for lower electronic states, 2 runs (72 to 82 atoms): 37 to 67 s each on 16 vCPUs (AMD EPYC).", "rev-vdW-DF2 force constants of an adsorbate by finite differences in the DFT code, 2 runs (82 atoms): 543 to 1,481 s each on 16 vCPUs (AMD EPYC, Intel Xeon)."]}